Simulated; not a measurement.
{"material": "amorphous In₅₇Zn₂₉Al₁₄ oxide", "nominal_atomic_percent": {"Al": 5.94, "In": 24.2, "O": 57.54, "Zn": 12.31}, "how_its_cells_were_made": "The learned potential PET-MAD-S 1.6 cooled 6 melts of about 99 atoms (starting temperature 3100 to 3300 K) at 67 to 73 K/ps, with its pressure corrected to DFT's, to 45% of their starting temperature, and then to 300 K in a few ps. VASP, in r²SCAN+rVV10 without spin, then relaxed each glass's atoms and volume at 0 K. Springs kept the hot anions from pairing. So fast a quench leaves more disorder than a real glass has, and the composition may really crystallise or unmix.", "cells": 6, "density": {"method": "The volume that VASP's r²SCAN+rVV10 gave after the learned potential's quench.", "known_error": "It was 4% from the measured density (root mean square) in 45 oxide glasses and dense films.", "g_per_cm3": 6.16}, "thermal_conductivity": {"method": "Calculated by the harmonic theory of Allen and Feldman, in r²SCAN+rVV10 without spin, by our plane-wave PAW DFT code. That relaxed each cell's atoms again at its volume, to 0.003 eV/Å, and found its force constants by perturbation theory, at 500 eV and Γ. They were interpolated to 4×4×4 wavevectors, with the long-ranged forces of the Born charges. A mode's diffusivity sums its couplings to the others by the heat flux, and we gave that sum's delta function a Gaussian's standard deviation of 1 to 1.1 meV, which is four spacings of the lower half of the modes. The modes have Bose–Einstein statistics, and the structure is frozen at every temperature. Anharmonicity, the long free paths of sound waves, any electrons' heat and a film's interfaces are left out.", "known_error": "It usually reads low, and it failed its check on films. For about 55 bulk oxide glasses at room temperature, it gave a median 0.8 of the measured value, and 0.65 to 1.1 for eight in ten. About a quarter of those were measured as diffusivities, which we multiplied by our own heat capacities. For 19 oxide and nitride films the median was 0.8 too, but that range was 0.5 to 1.6, and it predicted the changes between one laboratory's films no better than assuming none. In–Zn and In–Ga–Zn oxides read 0.45 to 0.75, and no oxide of Hf or Zr could be checked. Other temperatures are nearly unchecked, and the cold values can be much lower still, as Si₃N₄'s was at 100 K.", "numerical_tests": "In tests on three to fourteen oxide cells each, other k-points, a higher cutoff or HSE06 moved the value at 300 K by under 2%. Twice the atoms moved Al₂O₃'s by 2%, and SiO₂'s by −1 ± 8%. VASP's force constants, with our own sum, agreed within 3% in two cells.", "cautions": ["Some of these results are doubtful; see the notes after them."], "at_300_k_w_per_m_k": 0.785, "its_standard_error_over_the_cells": 0.009, "by_cell_at_300_k_w_per_m_k": {"1": 0.774, "2": 0.82, "3": 0.785, "4": 0.771, "5": 0.762, "6": 0.799}, "thermal_diffusivity_at_300_k_mm2_per_s": 0.306, "by_temperature_w_per_m_k": {"100 K": 0.446, "150 K": 0.584, "200 K": 0.678, "250 K": 0.741, "300 K": 0.785, "400 K": 0.837, "500 K": 0.866, "600 K": 0.882}, "notes_on_the_results": {"cautions": ["In cell 5, some interpolated modes away from Γ are imaginary, and are left out."]}}, "minimum_thermal_conductivity": {"method": "Cahill and Pohl's formula, for comparison, with the speeds of sound from Voigt's averages of VASP's r²SCAN+rVV10 elastic constants. For those a learned potential proposed how the ions follow a strain.", "known_error": "For about 75 oxides and nitrides, the value at 300 K was a median 1.0 times the measured one, and 0.7 to 1.6 for eight in ten. Such cells' Young's moduli average about a fifth under the measured ones, so the speeds are probably a tenth low.", "longitudinal_and_transverse_speeds_km_per_s": [5.16, 2.58], "at_300_k_w_per_m_k": 0.94, "at_high_temperature_w_per_m_k": 1.1}, "thermodynamics": {"method": "Our harmonic sums over the same r²SCAN+rVV10 modes of our DFT code, at constant volume.", "known_error": "They weren't checked against measurements. They leave out anharmonicity, expansion, the glass transition and the configurational entropy.", "heat_capacity_j_per_g_k": {"100 K": 0.186, "150 K": 0.27, "200 K": 0.335, "250 K": 0.383, "300 K": 0.417, "400 K": 0.46, "500 K": 0.484, "600 K": 0.498}, "vibrational_entropy_at_300_k_j_per_k_and_mole_of_atoms": 21.6, "zero_point_energy_mev_per_atom": 63.4}, "vibrations": {"method": "Our sums over the same harmonic r²SCAN+rVV10 modes and Allen–Feldman diffusivities of our DFT code, with the cells pooled. A participation ratio is 1 where all atoms share a mode's energy equally.", "known_error": "They weren't checked against measurements. In four cells of various glasses, VASP's wavenumbers agreed within about 5 cm⁻¹ (root mean square). So small a cell describes the lowest band poorly, and overstates a localised mode's participation ratio.", "columns": ["per cent of the modes", "their mean diffusivity in mm²/s", "per cent of the conductivity at 300 K", "their mean participation ratio at Γ", "per cent of the infrared intensity at Γ, by the Born charges of every cell"], "by_wavenumber_per_cm": {"0 to 50": [1.9, 0.822, 6.6, 0.16, 0.4], "50 to 100": [9.2, 0.466, 17.8, 0.27, 1.5], "100 to 150": [12.2, 0.396, 19.6, 0.3, 2.6], "150 to 200": [9.6, 0.369, 14.0, 0.35, 3.5], "200 to 250": [8.4, 0.271, 8.7, 0.37, 5.6], "250 to 300": [6.4, 0.198, 4.6, 0.34, 7.5], "300 to 350": [6.9, 0.226, 5.3, 0.3, 11.4], "350 to 400": [6.9, 0.231, 5.1, 0.3, 12.9], "400 to 450": [7.0, 0.248, 5.2, 0.28, 14.8], "450 to 500": [6.6, 0.246, 4.5, 0.27, 9.9], "500 to 550": [6.5, 0.227, 3.7, 0.24, 8.1], "550 to 600": [6.1, 0.181, 2.6, 0.21, 5.1], "600 to 650": [4.5, 0.123, 1.2, 0.14, 3.9], "650 to 700": [3.1, 0.104, 0.6, 0.1, 3.9], "700 to 750": [2.1, 0.08, 0.3, 0.06, 3.1], "750 to 800": [1.5, 0.064, 0.1, 0.06, 3.4], "800 to 850": [1.1, 0.064, 0.1, 0.04, 2.4], "850 to 900": [0.1, 0.011, 0.0, 0.02, 0.2], "900 to 950": [0.1, 0.026, 0.0, 0.03, 0.2]}}, "dielectric_response": {"method": "Perturbation theory in r²SCAN+rVV10 by our DFT code, on a shifted 2×2×2 mesh, with the ions' part from the harmonic modes at Γ. One soft mode can dominate that part in a cell, so these are medians over every cell.", "known_error": "These weren't themselves checked against measurements. In 356 oxide cells both constants were a median 2% above those of a method in VASP, whose static constant erred by about 25% against measured oxides. That one was 1.6 to 1.8 times too high for five of nine films with much La or Zr, and only 0.4 to 0.6 of the four highest measured constants, those of Nb₂O₅, SrTa₂O₆, LaLuO₃ and a bismuth borate.", "electronic_dielectric_constant": 4.23, "static_dielectric_constant": 16.0, "mean_born_charges_e": {"Al": 2.82, "In": 3.22, "O": -2.1, "Zn": 2.13}}, "run_times": ["r²SCAN+rVV10 relaxation, perturbation theory with a field and Allen–Feldman sums in our DFT code, 6 runs (99 to 101 atoms): 560 to 701 s each on 16 vCPUs (AMD EPYC)."]}